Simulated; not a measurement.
{"formula": "Cu8Sb", "space_group": "I4/mmm", "property": "plasma frequency and Fermi velocity", "method": {"name": "r²SCAN", "program": "The DFT code and BoltzTraP2 26.3.1", "known_error": "In our tests on 28 metals, its plasma frequencies missed the measured ones by 13% in the median and were mostly too high, most of all in the magnets Fe and FeSn, at 1.7 and 2.6 times the measured."}, "notes": ["BoltzTraP2 interpolated the bands from 1170 irreducible k-points. The sums over the Fermi surface are at 300 K, without spin–orbit coupling. The plasma frequency is Drude's, unscreened. All electrons are taken to have one mean free path λ, which isn't calculated. Correlations that make electrons heavier are left out."], "values": {"plasma_frequency_eV": 6.9, "rms_fermi_velocity_1e5_m_per_s": 8.55, "resistivity_times_mean_free_path_1e-16_ohm_m2": 9.36, "lowest_plasma_frequency_eV": 6.74, "highest_plasma_frequency_eV": 7.19, "resistivity_times_mean_free_path_along_best_axis_1e-16_ohm_m2": 8.59, "resistivity_times_mean_free_path_along_worst_axis_1e-16_ohm_m2": 9.81}, "structure": {"cell": {"a": 7.815, "c": 3.741}, "sites": [["Cu", "8h", 0.3256, 0.3256, 0], ["Cu", "8i", 0.3417, 0, 0], ["Sb", "2a", 0, 0, 0]], "relaxed_in": "r²SCAN", "starting_structure": "a calculated one from the Alexandria database"}, "ground_state": {"method": "r²SCAN", "program": "dft", "energy_above_hull_meV_per_atom": 63, "magnetic_order": "none"}, "notes_on_the_results": {"notes": ["The plasma frequency is 6.74 eV in the ab plane and 7.19 along c, with a root mean square of 6.90. On their own k-mesh, these sums have 0.32 states per eV and atom at the Fermi level.", "The resistivity times λ is 9.81 × 10⁻¹⁶ Ω m² in the ab plane and 8.59 along c, with a harmonic mean of 9.36."]}, "run_times": {"this_property": ["r²SCAN single point with band energies (9 atoms, 375 k-points, bands at 78 k-points): 27 s on 4 vCPUs (Intel Xeon).", "r²SCAN single point with band energies, 7 runs (9 atoms, 375 k-points): from 8 s (bands at 457 k-points) to 27 s (bands at 585 k-points) on 16 vCPUs, summing to 2.2 min.", "BoltzTraP2, band interpolation and Boltzmann transport, 4 runs (9 atoms, 5 bands): from 11 s (210 irreducible k-points) to 17 s (1,170 irreducible k-points) on 4 vCPUs, summing to 56 s.", "Together these used 40 vCPU-minutes."]}}